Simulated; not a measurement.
{"material": "P2₁/m ZrTe₃(10-1) on P6₃/mmc Nb₂GaC(0001)", "family": "joints between two conductors", "design": {"substrate": "Nb2GaC", "film": "ZrTe3", "fit": 1}, "method": "One abrupt interface between two stoichiometric slabs in vacuum, at 0 K, with the film strained to the substrate. Indices are on the axes of each space group's standard setting. Each crystal was relaxed beforehand in r²SCAN+rVV10 in VASP. The learned potential PET-MAD ranked its faces and endings, and with D3 chose the arrangement, and but for magnetic metals and some other magnets set the film's thinning and inner displacements and each slab's far face, which DFT holds as they are. r²SCAN+rVV10 in our DFT code (PAW, 480 eV, dipole correction) relaxed up to 6 Å on each side of the interface, and the same atoms of each slab alone, for up to three pairs of endings. The values are those of the pair with the highest work of separation less the cost of its two cuts, which is the potential's less what the bare slabs gain in DFT.", "check_against_measurements": {"summary": "The works were compared with published values for 30 pairs. The 6 pairs of solid elements, whose values rest on estimated surface energies, were 0.27 J/m² off (root mean square), but the 24 of a metal on a carbide, nitride or boride, mostly measured as liquid drops and then raised by 28% (the median by which the solid metals' calculated surface energies exceed their liquids' measured surface tensions), were 1.3 J/m² too high on average, and their differences hardly beat predicting none (1.15 against 1.26 J/m²). The work functions of 41 faces, nearly all of elements, were 0.31 eV off, and 0.11 eV too low on average. Works between other compounds, and the distance, are unchecked. About a fifth of the library was added after this comparison: most of its magnets, ordered alloys and semimetals, every crystal of over 24 atoms, and those with Pr, Nd or a noble gas.", "properties": {"work of separation": {"bar": "missed, with an error in a change of 1.18 J/m², against a bar of 0.45 and 1.44 for predicting no change", "least_change_taken_as_resolved": "1.45 J/m²"}, "contact potential": {"bar": "missed, with an error in a change of 0.41 eV, against a bar of 0.30 and 0.82 for predicting no change", "least_change_taken_as_resolved": "0.45 eV"}}}, "warnings": ["Nothing tests how far the two crystals would react in time, or whether this interface could be grown. Other faces, endings or oxygen contents can give very different values."], "substrate": {"formula": "Nb2GaC", "space_group": "P6_3/mmc", "lattice_lengths_A": [3.126, 3.126, 13.54], "face": "(0001)", "cells_in_the_ending": 1, "outer_planes_before_relaxing": "Nb, C at 1.2 Å, Nb at 2.5 Å", "on_the_relaxed_bare_face": "each element's outermost atom lies at a depth of 0.0 Å for Nb, 1.1 Å for C and 4.6 Å for Ga", "bare_work_function_eV": 4.79}, "film": {"formula": "ZrTe3", "space_group": "P2_1/m", "lattice_lengths_A": [5.916, 3.972, 10.22], "face": "(10-1)", "cells_in_the_ending": 1, "outer_planes_before_relaxing": "Te₃, Zr at 0.9 Å, Zr at 2.2 Å, Te₃ at 2.9 Å", "on_the_relaxed_bare_face": "each element's outermost atom lies at a depth of 0.0 Å for Te and 1.0 Å for Zr", "note": "The lattice lengths are the unstrained crystal's, and the bare levels the strained film's.", "bare_work_function_eV": 4.64}, "fit": "3 cells of ZrTe₃(10-1) on 16 of Nb₂GaC(0001), with [101] along [1-100], in 135.4 Å² and 200 atoms; the film is strained by +5.0% and −2.4% in the plane and +0.2% along its normal", "values": {"work_of_separation_J_per_m2": 2.71, "shortest_distance_across_A": 2.73, "contact_potential_eV": -0.14}, "standard_errors": {}, "definitions": {"work_of_separation_J_per_m2": "The energy to part the interface into two relaxed slabs, with the film still strained.", "shortest_distance_across_A": "The shortest distance between an atom of the substrate and one of the film.", "contact_potential_eV": "The film's work function less the substrate's, on the bare faces that join."}, "search": ["the learned potential PET-MAD, with D3's dispersion, relaxed 32 placings of 2 pairs of endings, and has a work of separation of 2.97 J/m² for this one", "Nb₂GaC ends, before relaxing and in one cell of its face, in Nb, C at 1.2 Å, Nb at 2.5 Å", "ZrTe₃ ends, before relaxing and in one cell of its face, in Te₃, Zr at 0.9 Å, Zr at 2.2 Å, Te₃ at 2.9 Å"], "other_endings": [], "bonding": "shortest distance across 2.73 Å (Te–Nb, the film's atom first); contacts within 1.17 times their covalent radii and 0.7 Å of both atoms' shortest: Te–Nb 19.9 per nm² at 2.73–3.15 Å, Zr–Nb 3.7 per nm² at 3.33–3.46 Å", "structure": {"cell_A": [[0.0, 10.829, 0.0], [-12.505, 0.0, 0.0], [0.0, 0.0, 40.96]], "symbols": "Ga Nb C Nb Ga Nb C Nb Ga Nb C Nb Ga Nb C Nb Ga Nb C Nb Ga Nb C Nb Ga Nb C Nb Ga Nb C Nb Ga Nb C Nb Ga Nb C Nb Ga Nb C Nb Ga Nb C Nb Ga Nb C Nb Ga Nb C Nb Ga Nb C Nb Ga Nb C Nb Ga Nb C Nb Ga Nb C Nb Ga Nb C Nb Ga Nb C Nb Ga Nb C Nb Ga Nb C Nb Ga Nb C Nb Ga Nb C Nb Ga Nb C Nb Ga Nb C Nb Ga Nb C Nb Ga Nb C Nb Ga Nb C Nb Ga Nb C Nb Ga Nb C Nb Ga Nb C Nb Te Te Te Zr Zr Te Te Te Te Te Te Zr Zr Te Te Te Te Te Te Zr Zr Te Te Te Te Te Te Zr Zr Te Te Te Te Te Te Zr Zr Te Te Te Te Te Te Zr Zr Te Te Te Te Te Te Zr Zr Te Te Te Te Te Te Zr Zr Te Te Te Te Te Te Zr Zr Te Te Te", "substrate_atoms": 128, "positions_from_the_learned_potential_A": [[-9.38, 1.8, 6.82], [-7.82, 0.9, 8.92], [-9.38, 10.83, 10.14], [-9.38, 1.8, 11.37], [-7.82, 0.9, 13.53], [-9.38, 1.8, 15.71], [-9.39, 10.82, 16.95], [-7.82, 0.97, 18.1], [-10.94, 4.51, 6.82], [-9.38, 3.61, 8.92], [-10.94, 2.71, 10.14], [-10.94, 4.51, 11.37], [-9.38, 3.61, 13.53], [-10.94, 4.47, 15.68], [-10.94, 2.71, 16.95], [-9.32, 3.61, 18.21], [-6.25, 1.8, 6.82], [-4.69, 0.9, 8.92], [-6.26, 10.83, 10.14], [-6.25, 1.8, 11.37], [-4.69, 0.9, 13.53], [-6.25, 1.8, 15.67], [-6.25, 0.0, 16.97], [-4.69, 0.95, 18.09], [-7.81, 4.51, 6.82], [-6.25, 3.61, 8.92], [-7.82, 2.71, 10.14], [-7.82, 4.51, 11.37], [-6.25, 3.61, 13.53], [-7.81, 4.51, 15.66], [-7.81, 2.74, 16.86], [-6.19, 3.64, 18.03], [-9.38, 7.22, 6.82], [-7.82, 6.32, 8.92], [-9.38, 5.41, 10.14], [-9.38, 7.22, 11.37], [-7.82, 6.32, 13.53], [-9.37, 7.2, 15.66], [-9.39, 5.37, 16.86], [-7.85, 6.28, 18.06], [-10.94, 9.92, 6.82], [-9.38, 9.02, 8.92], [-10.94, 8.12, 10.14], [-10.94, 9.93, 11.37], [-9.38, 9.02, 13.53], [-10.94, 9.92, 15.71], [-10.94, 8.03, 16.85], [-9.45, 8.98, 18.09], [-3.12, 1.8, 6.82], [-1.57, 0.9, 8.92], [-3.13, 10.83, 10.14], [-3.13, 1.8, 11.37], [-1.56, 0.9, 13.53], [-3.12, 1.8, 15.67], [-3.13, 0.0, 16.97], [-1.55, 0.96, 18.11], [-4.69, 4.51, 6.82], [-3.13, 3.61, 8.92], [-4.69, 2.71, 10.14], [-4.69, 4.51, 11.37], [-3.13, 3.61, 13.53], [-4.69, 4.57, 15.65], [-4.69, 2.73, 16.81], [-3.19, 3.64, 18.03], [-6.25, 7.22, 6.82], [-4.69, 6.32, 8.92], [-6.26, 5.41, 10.14], [-6.25, 7.22, 11.37], [-4.69, 6.32, 13.53], [-6.24, 7.26, 15.72], [-6.25, 5.45, 16.88], [-4.69, 6.28, 18.2], [-7.81, 9.92, 6.82], [-6.25, 9.02, 8.92], [-7.82, 8.12, 10.14], [-7.82, 9.93, 11.37], [-6.25, 9.02, 13.53], [-7.8, 9.92, 15.72], [-7.84, 8.12, 16.94], [-6.28, 9.01, 18.21], [-12.5, 1.8, 6.82], [-10.94, 0.9, 8.92], [-0.0, 10.83, 10.14], [-0.0, 1.8, 11.37], [-10.94, 0.9, 13.53], [-12.5, 1.79, 15.71], [-12.5, 10.82, 16.95], [-10.94, 0.96, 18.13], [-1.56, 4.51, 6.82], [-0.0, 3.61, 8.92], [-1.57, 2.71, 10.14], [-1.57, 4.51, 11.37], [-0.0, 3.61, 13.53], [-1.57, 4.51, 15.66], [-1.57, 2.74, 16.86], [-0.06, 3.61, 18.21], [-3.12, 7.22, 6.82], [-1.57, 6.32, 8.92], [-3.13, 5.41, 10.14], [-3.13, 7.22, 11.37], [-1.56, 6.32, 13.53], [-3.14, 7.26, 15.72], [-3.13, 5.45, 16.88], [-1.53, 6.28, 18.06], [-4.69, 9.92, 6.82], [-3.13, 9.02, 8.92], [-4.69, 8.12, 10.14], [-4.69, 9.93, 11.37], [-3.13, 9.02, 13.53], [-4.69, 9.92, 15.75], [-4.69, 8.13, 17.01], [-3.09, 9.0, 18.21], [-12.5, 7.22, 6.82], [-10.94, 6.32, 8.92], [-0.0, 5.41, 10.14], [-0.0, 7.22, 11.37], [-10.94, 6.32, 13.53], [-0.01, 7.2, 15.67], [-12.49, 5.37, 16.87], [-10.94, 6.24, 18.11], [-1.56, 9.92, 6.82], [-0.0, 9.02, 8.92], [-1.57, 8.12, 10.14], [-1.57, 9.93, 11.37], [-0.0, 9.02, 13.53], [-1.58, 9.92, 15.72], [-1.54, 8.12, 16.94], [-12.43, 8.98, 18.09], [-0.53, 1.52, 34.09], [-2.62, 9.29, 33.88], [-0.54, 5.25, 34.14], [-2.62, 3.34, 33.09], [-0.54, 10.2, 31.93], [-2.62, 8.13, 31.39], [-0.53, 4.72, 31.44], [-2.62, 1.29, 30.94], [-0.54, 9.99, 28.77], [-2.62, 6.78, 28.47], [-0.54, 3.17, 28.51], [-2.62, 1.13, 27.88], [-0.54, 7.79, 26.54], [-2.62, 5.75, 25.91], [-0.54, 2.14, 25.95], [-2.62, 9.76, 25.65], [-0.6, 7.68, 23.34], [-2.61, 4.5, 23.03], [-0.54, 0.86, 23.18], [-2.75, 9.69, 22.69], [-0.42, 5.28, 21.14], [-2.09, 2.78, 20.37], [-1.09, 10.13, 20.26], [-2.87, 6.96, 20.39], [-4.7, 1.52, 34.09], [-6.79, 9.29, 33.88], [-4.71, 5.25, 34.14], [-6.79, 3.34, 33.09], [-4.7, 10.2, 31.93], [-6.79, 8.13, 31.39], [-4.7, 4.72, 31.44], [-6.79, 1.29, 30.94], [-4.71, 9.99, 28.77], [-6.79, 6.78, 28.47], [-4.71, 3.17, 28.51], [-6.79, 1.13, 27.88], [-4.71, 7.79, 26.54], [-6.79, 5.75, 25.91], [-4.71, 2.14, 25.95], [-6.79, 9.76, 25.65], [-4.7, 7.73, 23.51], [-6.79, 4.51, 23.03], [-4.71, 1.05, 23.15], [-6.65, 9.69, 22.69], [-4.7, 4.52, 20.93], [-7.3, 2.78, 20.37], [-4.69, 10.26, 20.38], [-6.51, 6.96, 20.4], [-8.87, 1.52, 34.09], [-10.95, 9.29, 33.88], [-8.88, 5.25, 34.14], [-10.96, 3.34, 33.09], [-8.87, 10.2, 31.93], [-10.96, 8.13, 31.39], [-8.87, 4.72, 31.44], [-10.96, 1.29, 30.94], [-8.88, 9.99, 28.77], [-10.96, 6.78, 28.47], [-8.87, 3.17, 28.51], [-10.96, 1.13, 27.88], [-8.88, 7.79, 26.54], [-10.96, 5.75, 25.91], [-8.88, 2.14, 25.95], [-10.96, 9.76, 25.65], [-8.82, 7.69, 23.33], [-10.95, 4.57, 23.12], [-8.88, 0.84, 23.17], [-10.98, 9.73, 22.8], [-8.98, 5.29, 21.15], [-10.95, 2.8, 20.38], [-8.28, 10.13, 20.25], [-10.95, 7.65, 20.45]], "relaxed_positions_A": [[-9.38, 1.8, 6.82], [-7.82, 0.9, 8.92], [-9.38, 10.83, 10.14], [-9.38, 1.8, 11.37], [-7.82, 0.9, 13.53], [-9.38, 1.8, 15.7], [-9.4, 10.84, 16.97], [-7.83, 0.96, 18.12], [-10.94, 4.51, 6.82], [-9.38, 3.61, 8.92], [-10.94, 2.71, 10.14], [-10.94, 4.51, 11.37], [-9.38, 3.61, 13.53], [-10.94, 4.47, 15.67], [-10.94, 2.71, 16.95], [-9.33, 3.63, 18.19], [-6.25, 1.8, 6.82], [-4.69, 0.9, 8.92], [-6.26, 10.83, 10.14], [-6.25, 1.8, 11.37], [-4.69, 0.9, 13.53], [-6.25, 1.8, 15.67], [-6.25, 0.01, 16.98], [-4.69, 0.94, 18.08], [-7.81, 4.51, 6.82], [-6.25, 3.61, 8.92], [-7.82, 2.71, 10.14], [-7.82, 4.51, 11.37], [-6.25, 3.61, 13.53], [-7.82, 4.52, 15.66], [-7.82, 2.73, 16.88], [-6.2, 3.61, 18.06], [-9.38, 7.22, 6.82], [-7.82, 6.32, 8.92], [-9.38, 5.41, 10.14], [-9.38, 7.22, 11.37], [-7.82, 6.32, 13.53], [-9.38, 7.22, 15.68], [-9.4, 5.39, 16.87], [-7.87, 6.27, 18.06], [-10.94, 9.92, 6.82], [-9.38, 9.02, 8.92], [-10.94, 8.12, 10.14], [-10.94, 9.93, 11.37], [-9.38, 9.02, 13.53], [-10.94, 9.94, 15.72], [-10.94, 8.06, 16.89], [-9.45, 9.0, 18.12], [-3.12, 1.8, 6.82], [-1.57, 0.9, 8.92], [-3.13, 10.83, 10.14], [-3.13, 1.8, 11.37], [-1.56, 0.9, 13.53], [-3.13, 1.8, 15.67], [-3.13, 0.01, 16.98], [-1.55, 0.96, 18.12], [-4.69, 4.51, 6.82], [-3.13, 3.61, 8.92], [-4.69, 2.71, 10.14], [-4.69, 4.51, 11.37], [-3.13, 3.61, 13.53], [-4.69, 4.55, 15.68], [-4.69, 2.71, 16.85], [-3.18, 3.61, 18.06], [-6.25, 7.22, 6.82], [-4.69, 6.32, 8.92], [-6.26, 5.41, 10.14], [-6.25, 7.22, 11.37], [-4.69, 6.32, 13.53], [-6.25, 7.25, 15.72], [-6.27, 5.43, 16.92], [-4.69, 6.3, 18.17], [-7.81, 9.92, 6.82], [-6.25, 9.02, 8.92], [-7.82, 8.12, 10.14], [-7.82, 9.93, 11.37], [-6.25, 9.02, 13.53], [-7.81, 9.93, 15.74], [-7.84, 8.11, 16.97], [-6.29, 9.01, 18.23], [-12.5, 1.8, 6.82], [-10.94, 0.9, 8.92], [-0.0, 10.83, 10.14], [-0.0, 1.8, 11.37], [-10.94, 0.9, 13.53], [-12.51, 1.8, 15.7], [-12.49, 10.84, 16.97], [-10.94, 0.98, 18.16], [-1.56, 4.51, 6.82], [-0.0, 3.61, 8.92], [-1.57, 2.71, 10.14], [-1.57, 4.51, 11.37], [0.0, 3.61, 13.53], [-1.56, 4.52, 15.66], [-1.56, 2.73, 16.88], [-0.05, 3.63, 18.19], [-3.12, 7.22, 6.82], [-1.57, 6.32, 8.92], [-3.13, 5.41, 10.14], [-3.13, 7.22, 11.37], [-1.56, 6.32, 13.53], [-3.13, 7.25, 15.72], [-3.11, 5.43, 16.92], [-1.51, 6.27, 18.06], [-4.69, 9.92, 6.82], [-3.13, 9.02, 8.92], [-4.69, 8.12, 10.14], [-4.69, 9.93, 11.37], [-3.13, 9.02, 13.53], [-4.69, 9.91, 15.76], [-4.69, 8.13, 16.99], [-3.09, 9.01, 18.23], [-12.5, 7.22, 6.82], [-10.94, 6.32, 8.92], [-0.0, 5.41, 10.14], [-0.0, 7.22, 11.37], [-10.94, 6.32, 13.53], [-0.0, 7.22, 15.68], [-12.49, 5.39, 16.87], [-10.94, 6.22, 18.1], [-1.56, 9.92, 6.82], [-0.0, 9.02, 8.92], [-1.57, 8.12, 10.14], [-1.57, 9.93, 11.37], [0.0, 9.02, 13.53], [-1.57, 9.93, 15.74], [-1.54, 8.11, 16.97], [-12.43, 9.0, 18.11], [-0.52, 1.56, 34.22], [-2.61, 9.33, 34.0], [-0.53, 5.3, 34.27], [-2.61, 3.39, 33.22], [-0.53, 10.24, 32.06], [-2.61, 8.18, 31.52], [-0.52, 4.76, 31.56], [-2.61, 1.33, 31.07], [-0.53, 10.04, 28.9], [-2.61, 6.82, 28.6], [-0.53, 3.22, 28.64], [-2.61, 1.18, 28.01], [-0.53, 7.83, 26.67], [-2.61, 5.79, 26.04], [-0.53, 2.19, 26.08], [-2.61, 9.8, 25.78], [-0.61, 7.68, 23.4], [-2.65, 4.56, 23.06], [-0.5, 0.85, 23.22], [-2.72, 9.71, 22.81], [-0.42, 5.25, 21.23], [-2.05, 2.81, 20.41], [-1.12, 10.14, 20.31], [-2.88, 6.95, 20.39], [-4.69, 1.56, 34.22], [-6.77, 9.33, 34.0], [-4.7, 5.3, 34.27], [-6.78, 3.39, 33.22], [-4.69, 10.24, 32.06], [-6.78, 8.18, 31.52], [-4.69, 4.76, 31.56], [-6.78, 1.33, 31.07], [-4.7, 10.04, 28.9], [-6.78, 6.82, 28.6], [-4.69, 3.22, 28.64], [-6.78, 1.18, 28.01], [-4.7, 7.83, 26.67], [-6.78, 5.79, 26.04], [-4.7, 2.19, 26.08], [-6.78, 9.8, 25.78], [-4.69, 7.77, 23.6], [-6.74, 4.56, 23.06], [-4.7, 1.04, 23.24], [-6.67, 9.71, 22.81], [-4.69, 4.5, 20.97], [-7.34, 2.81, 20.41], [-4.69, 10.26, 20.42], [-6.5, 6.95, 20.39], [-8.86, 1.56, 34.22], [-10.94, 9.33, 34.0], [-8.87, 5.3, 34.27], [-10.95, 3.39, 33.22], [-8.86, 10.24, 32.06], [-10.94, 8.18, 31.52], [-8.86, 4.76, 31.56], [-10.95, 1.33, 31.07], [-8.86, 10.04, 28.9], [-10.95, 6.82, 28.6], [-8.86, 3.22, 28.64], [-10.95, 1.18, 28.01], [-8.86, 7.83, 26.67], [-10.95, 5.79, 26.04], [-8.86, 2.19, 26.08], [-10.95, 9.8, 25.78], [-8.78, 7.68, 23.4], [-10.95, 4.59, 23.22], [-8.9, 0.85, 23.22], [-10.95, 9.72, 22.94], [-8.97, 5.25, 21.23], [-10.94, 2.93, 20.41], [-8.27, 10.14, 20.31], [-10.94, 7.61, 20.51]], "largest_force_eV_per_A": 0.023}, "run_times": ["structure search with the learned potential PET-MAD and D3 (200 atoms): 183 s on 16 vCPUs (Intel Xeon).", "r²SCAN+rVV10 relaxation of a slab in our DFT code, 3 runs (72 to 200 atoms): 71 to 1,013 s each on 16 vCPUs (AMD EPYC).", "r²SCAN+rVV10 single point of a slab in our DFT code (200 atoms): 616 s on 60 vCPUs (AMD EPYC).", "r²SCAN+rVV10 single point of a slab in our DFT code, 2 runs (72 to 128 atoms): 74 to 102 s each on 16 vCPUs (AMD EPYC, Intel Xeon)."]}